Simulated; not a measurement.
{"formula": "WO3", "space_group": "Pm-3m", "property": "Raman spectrum", "method": {"name": "harmonic modes at Γ, from force constants and Born charges by perturbation theory in r²SCAN", "program": "The DFT code, with our own scripts for the modes and their symmetries", "known_error": "In our tests on 40 insulators, half of 110 measured Raman lines were met within 1.4%, and nine in ten within 7%; none of those crystals had an imaginary mode at Γ."}, "notes": ["The values leave out spin–orbit coupling.", "The remaining notes are on the crystal's structure and ground state.", "With spin–orbit coupling a gap in r²SCAN is usually too narrow, so it needn't be nearer the real one than the gap without."], "caution": "Some of these results are doubtful; see the notes after them.", "structure": {"cell": {"a": 3.796}, "sites": [["W", "1a", 0, 0, 0], ["O", "3d", 0.5, 0, 0]], "relaxed_in": "r²SCAN", "starting_structure": "a calculated one from the Materials Project"}, "values": {"lines_allowed_by_symmetry": 0, "strongest_line_cm-1": null, "strongest_line_percent_of_area": null, "strongest_line_efficiency_1e-9_per_cm_per_sr": null, "total_efficiency_1e-9_per_cm_per_sr": null, "lines": [], "optical_modes_by_where_symmetry_allows_them": {"infrared": "2T1u", "neither Raman nor infrared": "T2u"}, "mean_electronic_permittivity": 7.83}, "measured": ["Measured on WO3 (P21/c): electronic permittivity 5 (300 K)."], "ground_state": {"method": "r²SCAN", "program": "dft", "energy_above_hull_meV_per_atom": 45, "magnetic_order": "none"}, "notes_on_the_results": {"notes": ["There is no first-order Raman line. Weaker scattering by pairs of phonons isn't calculated.", "No strongest line or area counts as a value, since the structure is unstable as calculated.", "An imaginary frequency means that in r²SCAN the crystal would distort along that vibration. Moving the atoms along the vibration at 306i cm⁻¹ would lower the space group to P4mm, R3m or Amm2, or further, depending on how its components are combined.", "An imaginary mode, T1u at 306i cm⁻¹, isn't Raman-active, and so isn't among the lines.", "Its harmonic spectrum, by frozen waves, has a mode of 302i cm⁻¹ at Γ, so the crystal may distort at 0 K, and all of this is for the undistorted structure.", "The remaining notes are on the crystal's structure and ground state.", "The crystal lies 45 meV per atom above another structure of this formula, a measured one (COD 2106293) in space group P-1.", "At its size, the gap in r²SCAN is typically 20 to 40% too narrow, by our tests, and can be under half the real one."]}, "run_times": {"this_property": ["r²SCAN DFPT Γ-point phonons, permittivity and Born charges with their ground state (4 atoms, 256 k-points, further k-points of its own for the field's response): 15 s on 4 vCPUs (AMD EPYC)."]}}